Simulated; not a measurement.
{"material": "amorphous Ge₃₇Se₄₉Te₁₄", "family": "infrared chalcogenide glasses", "design": {"base": "Se", "second": "Ge", "second_percent": 37, "third": "Te", "third_percent": 14, "fourth": null, "fourth_percent": 0}, "nominal_atomic_percent": {"Ge": 37.0, "Se": 49.0, "Te": 14.0}, "method": "One cell of this glass, which learned potentials quenched from the melt and DFT then relaxed. One cell's values scatter about the glass's. The melts were cooled under a load, which was chosen to bring six trial glasses near their measured densities. So fast a quench leaves more disorder than a real glass has, and the composition may really crystallise or unmix. VASP then calculated the cells in r²SCAN+rVV10 at one k-point, without spin. A cell counts as relaxed if no force is over 0.15 eV/Å. A learned potential proposes how the ions follow a strain or a field, and directions in which it slides are pinned. That can leave one cell's modulus a fifth too high. The moduli are Voigt's averages, an upper bound. Neighbours are counted within 0.4 Å of the sum of their covalent radii but not across four-membered rings, and their means are over the atoms. The mean bond length averages each kind of bond's median. The formation energy is from the elements' crystals and molecules, whose runs had their own cutoff and k-meshes, with no correction. The electrons' responses are plain r²SCAN's. The spectrum is of independent electrons on a finer mesh, with the empty bands raised by HSE06's shift. Tauc's line is fitted where α is 100,000 to 400,000 per cm. The index is at 1550 nm, from that spectrum alone. The index leaves out the defects' absorption, below the Tauc gap or under 0.25 eV in r²SCAN. A nearly gapless cell's index can be a fifth from the others'.", "check_against_measurements": {"summary": "Against measurements on chalcogenide films and glasses, this method's mean error, and its root-mean-square error in a change, were: density 3% low and 4% (32 cases, and 1 with no value); Young's modulus 14% low and 20% (32 cases); index 7% high and 11% (18 cases); dielectric constant κ 4% high and 24% (8 cases, and 2 with no value); Tauc gap 22% low and 29% (27 cases). Over amorphous materials of all sorts, they were 1% high and 2% for 50 bond lengths, and 1% high and 13% for 53 coordination numbers. Between like materials the Tauc gap did no better than predicting no change. There were too few cases to judge dielectric constant κ. No formation energy or thermal conductivity was compared.", "properties": {"density": {"bar": "met", "least_change_taken_as_resolved": "10%"}, "Young's modulus": {"bar": "missed, with an error in a change of 20%, against a bar of 13% and 44% for predicting no change", "least_change_taken_as_resolved": "22%"}, "refractive index": {"bar": "missed, with an error in a change of 11%, against a bar of 3.5% and 22% for predicting no change", "least_change_taken_as_resolved": "13%"}, "mean bond length": {"bar": "missed, with an error in a change of 2.7% among films, against a bar of 2% and 22% for predicting no change", "least_change_taken_as_resolved": "4%"}, "mean coordination number": {"bar": "missed, with an error in a change of 13% (15% among films), against a bar of 10% and 69% for predicting no change", "least_change_taken_as_resolved": "17%"}}, "failed": {"Tauc gap, between like materials": "an error in a change of 29%, against a bar of 9% and 24% for predicting no change"}}, "atoms_in_the_cell": {"Ge": 37, "Se": 49, "Te": 14}, "density_g_per_cm3": 4.601, "youngs_modulus_gpa": 20.466, "mean_coordination": 2.74, "mean_bond_length_angstrom": 2.452, "formation_energy_ev_per_atom": -0.131, "refractive_index": 3.123, "tauc_gap_ev": 0.955, "bulk_modulus_gpa": 14.678, "shear_modulus_gpa": 8.072, "hse06_gap_between_levels_at_gamma_ev": 0.967, "failures": ["It gave no response to a field. Its ε∞ was very uneven or far too large, as a level in the gap can make it, and is left out."], "structure_from_the_learned_potential": {"cubic_cell_side_angstrom": 14.466, "positions_angstrom": {"Ge": [[0.879, 6.846, 1.082], [8.306, 5.073, 13.994], [2.546, 6.648, 8.244], [0.502, 13.339, 8.585], [12.703, 9.172, 1.952], [3.361, 12.165, 10.51], [13.416, 7.579, 8.728], [12.933, 0.768, 11.161], [10.198, 2.233, 9.045], [1.319, 3.539, 1.631], [9.878, 0.082, 6.781], [8.535, 11.277, 11.413], [6.169, 4.304, 2.298], [5.04, 4.255, 8.713], [1.306, 12.814, 4.674], [0.972, 13.628, 1.163], [3.846, 0.064, 7.575], [9.688, 8.358, 13.081], [2.249, 0.557, 4.28], [9.36, 2.492, 2.323], [12.898, 1.294, 3.405], [12.19, 5.197, 1.75], [1.355, 3.563, 9.465], [14.1, 0.61, 14.075], [1.727, 10.105, 2.23], [9.488, 11.076, 0.97], [9.366, 13.392, 3.921], [11.498, 7.404, 5.69], [8.611, 5.332, 7.629], [5.478, 9.44, 12.788], [8.353, 8.719, 6.386], [6.011, 6.44, 5.308], [6.675, 1.52, 0.042], [4.928, 1.569, 11.072], [6.359, 13.113, 13.335], [11.399, 9.415, 10.175], [4.991, 8.203, 6.8]], "Se": [[8.777, 8.846, 0.73], [7.041, 1.821, 12.045], [8.126, 7.479, 8.441], [2.85, 0.4, 1.95], [7.834, 5.91, 1.675], [8.592, 3.953, 9.561], [1.328, 5.137, 14.054], [9.015, 2.767, 14.38], [13.47, 9.905, 9.188], [12.221, 14.001, 13.084], [4.911, 7.167, 13.416], [11.054, 3.701, 3.462], [3.721, 9.905, 11.179], [7.868, 14.325, 5.521], [7.771, 8.982, 11.626], [9.839, 11.041, 9.414], [11.201, 13.058, 5.446], [4.395, 0.588, 5.31], [6.645, 12.502, 10.911], [13.989, 13.197, 3.038], [10.061, 0.203, 2.011], [13.644, 8.149, 0.032], [11.724, 2.787, 10.765], [10.885, 2.233, 6.766], [5.619, 10.97, 0.027], [7.962, 7.439, 4.411], [13.774, 7.154, 6.41], [11.804, 11.324, 1.389], [0.532, 1.546, 12.048], [4.607, 5.501, 3.658], [9.124, 12.462, 13.479], [9.335, 0.015, 9.115], [2.765, 4.369, 7.408], [2.85, 8.132, 1.572], [11.29, 7.091, 9.632], [0.995, 12.154, 10.566], [13.463, 2.407, 1.065], [1.744, 0.901, 8.262], [7.275, 2.505, 3.45], [10.587, 9.518, 6.323], [2.98, 11.245, 3.897], [10.692, 5.295, 6.499], [6.721, 4.454, 6.44], [12.762, 14.026, 9.096], [8.199, 11.558, 2.943], [14.314, 9.557, 3.606], [0.157, 11.973, 6.61], [11.484, 9.792, 12.527], [3.933, 12.225, 8.165]], "Te": [[6.416, 10.385, 6.694], [2.446, 8.447, 6.343], [3.734, 14.042, 12.313], [4.92, 7.137, 9.2], [11.025, 7.461, 3.032], [4.783, 3.483, 0.347], [0.834, 6.459, 10.211], [3.444, 3.754, 11.225], [0.089, 5.54, 3.191], [1.366, 11.389, 14.461], [5.818, 1.291, 8.634], [6.593, 5.776, 12.107], [0.532, 2.342, 4.869], [10.544, 5.95, 13.045]]}}, "structure_relaxed_by_dft": {"cubic_cell_side_angstrom": 14.44, "positions_angstrom": {"Ge": [[0.925, 6.871, 1.091], [8.391, 5.106, 13.952], [2.038, 6.635, 7.573], [0.678, 13.149, 8.589], [12.641, 9.17, 1.897], [3.886, 12.135, 10.533], [13.414, 7.424, 9.006], [12.932, 0.68, 11.09], [10.19, 2.224, 9.093], [1.335, 3.561, 1.845], [9.931, 14.428, 6.927], [8.676, 11.568, 11.227], [6.196, 4.154, 2.251], [4.882, 4.53, 8.84], [1.276, 12.853, 4.667], [0.892, 13.655, 1.17], [3.884, 0.06, 7.564], [9.464, 8.602, 12.972], [2.248, 0.623, 4.321], [9.47, 2.533, 2.283], [12.846, 1.417, 3.436], [12.136, 5.302, 1.632], [1.299, 3.736, 9.556], [14.029, 0.64, 14.045], [1.681, 10.183, 2.227], [9.344, 11.193, 1.079], [9.419, 13.391, 4.041], [11.646, 7.29, 5.699], [8.548, 5.222, 7.611], [5.558, 9.467, 12.919], [8.351, 8.534, 6.372], [6.044, 6.229, 5.277], [6.918, 1.209, 14.428], [4.899, 1.643, 11.16], [6.231, 13.13, 13.391], [11.172, 9.494, 9.894], [4.899, 8.047, 6.516]], "Se": [[8.664, 8.948, 0.729], [7.113, 1.79, 12.013], [7.862, 7.334, 8.396], [2.769, 0.48, 1.948], [7.749, 5.872, 1.626], [8.574, 3.906, 9.61], [1.618, 5.106, 14.207], [9.312, 2.873, 14.323], [13.404, 9.824, 9.198], [12.1, 14.066, 13.08], [5.042, 7.184, 13.6], [11.108, 3.798, 3.436], [3.765, 9.896, 11.434], [7.913, 14.22, 5.689], [7.59, 9.217, 11.512], [9.529, 10.856, 8.915], [11.285, 13.045, 5.523], [4.426, 0.581, 5.28], [6.422, 12.631, 10.909], [13.895, 13.265, 3.065], [10.13, 0.211, 2.111], [13.629, 8.118, 14.432], [11.844, 2.763, 10.672], [10.872, 2.151, 6.818], [5.534, 11.057, 0.19], [8.058, 7.168, 4.441], [13.937, 6.838, 6.716], [11.734, 11.269, 1.199], [0.535, 1.489, 12.006], [4.616, 5.337, 3.594], [8.906, 12.697, 13.794], [9.426, 14.4, 9.271], [2.806, 4.204, 7.44], [2.84, 8.236, 1.545], [11.108, 7.135, 9.546], [1.41, 11.854, 10.388], [13.47, 2.449, 1.084], [1.714, 0.798, 8.161], [7.418, 2.487, 3.448], [10.577, 9.342, 6.31], [3.004, 11.446, 3.725], [10.687, 5.258, 6.558], [6.677, 4.257, 6.454], [12.862, 13.719, 9.145], [8.301, 11.484, 3.215], [14.252, 9.547, 3.59], [0.262, 11.843, 6.582], [11.205, 10.055, 12.261], [4.201, 12.225, 8.029]], "Te": [[6.397, 10.193, 6.4], [2.626, 8.081, 5.394], [3.581, 14.178, 12.352], [4.237, 7.413, 8.953], [10.986, 7.443, 2.982], [4.872, 3.075, 0.379], [0.667, 6.278, 10.612], [3.442, 3.873, 11.333], [14.434, 5.607, 3.207], [1.235, 11.408, 14.434], [5.679, 1.544, 8.665], [6.53, 5.715, 12.172], [0.552, 2.463, 4.883], [10.505, 6.229, 13.01]]}}, "run_times": ["melt and quench on a learned NEP in LAMMPS, and an anneal on PET-MAD-S 1.6, 6 runs (100 atoms): 724 to 750 s each on 4 vCPUs (Intel Xeon).", "r²SCAN+rVV10 relaxation in VASP, 6 runs (100 atoms): 567 to 2,124 s each on 16 vCPUs (AMD EPYC, Intel Xeon).", "r²SCAN response to a field in VASP, 4 runs (100 atoms): 1,152 to 2,953 s each on 16 vCPUs (AMD EPYC, Intel Xeon).", "r²SCAN+rVV10 force constants in VASP, 4 runs (100 atoms): 551 to 948 s each on 16 vCPUs (AMD EPYC, Intel Xeon).", "r²SCAN+rVV10 elastic constants in VASP, 6 runs (100 atoms): 858 to 1,275 s each on 16 vCPUs (AMD EPYC, Intel Xeon).", "HSE06 levels in VASP, 4 runs (100 atoms): 201 to 337 s each on 16 vCPUs (AMD EPYC, Intel Xeon).", "r²SCAN optical spectrum in VASP, 4 runs (100 atoms): 471 to 661 s each on 16 vCPUs (AMD EPYC, Intel Xeon)."]}